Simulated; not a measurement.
{"formula": "Y6NiSb2", "space_group": "P-62m", "property": "magnetic ground state among collinear orders", "method": {"name": "r²SCAN+rVV10", "program": "dft", "known_error": "On metals with no moment on V to Ni or in an f shell in our tests, it told rightly whether a magnet has a net moment or is an antiferromagnet in 4 of 7, gave moments to 7 of 18 that have no magnetic order, and made weak magnets' moments several times too large. Its competing phases and elements may have used any of our builds. Put on one zero, their energies agreed within 0.13 meV per atom in nine of ten, but about one magnetic run in fifty ended in another state."}, "notes": ["The moments are spins alone, and a site's is that within a sphere whose radius is about 0.4 of its atom's shortest bond.", "A label such as Y1 counts that element's sites, in the structure's order.", "The values with spin–orbit coupling rest on a further run, with no atom moved and the spins started along c. All the others leave it out.", "The polarisation is averaged over about 0.1 eV.", "Moments that are too large can reverse the polarisation's sign, as they do in iron.", "In our tests, without rVV10, r²SCAN made most magnetic metals' net moments too large, a few by over half. A weak moment can be several times too large, and even a large one may not be real."], "caution": "Some of these results are doubtful; see the notes after them.", "structure": {"cell": {"a": 8.273, "c": 4.066}, "sites": [["Y", "3f", 0.4058, 0, 0], ["Y", "3g", 0.7622, 0, 0.5], ["Ni", "1a", 0, 0, 0], ["Sb", "2d", "1/3", "2/3", 0.5]], "relaxed_in": "r²SCAN+rVV10", "starting_structure": "a calculated one from the Alexandria database"}, "values": {"magnetic_order": "ferromagnetic", "kind_of_order_is_decided_in_this_method": true, "net_moment_μB_per_formula_unit": 4.41, "magnetisation_T": 0.21, "site_moments_μB": {"Y1": 0.37, "Y2": 0.2, "Ni": 0.22}, "spin_polarisation_at_fermi_level_percent": 30, "with_spin_orbit": {"sizes_of_spin_moments_μB": {"Y": {"from": 0.21, "to": 0.38}, "Ni": 0.22}, "net_spin_moment_μB_per_formula_unit": 4.52}, "without_it_on_the_same_k_points": {"sizes_of_spin_moments_μB": {"Y": {"from": 0.21, "to": 0.38}, "Ni": 0.22}, "net_spin_moment_μB_per_formula_unit": 4.52}, "list_of_orders": [{"order": "parallel spins", "energy_meV_per_magnetic_atom": 0}, {"order": "no moments", "energy_meV_per_magnetic_atom": 56}]}, "ground_state": {"method": "r²SCAN+rVV10", "program": "dft", "energy_above_hull_meV_per_atom": 9}, "notes_on_the_results": {"notes": ["By their coarse meshes of k-points, the list's energies can be several meV off.", "This is the lowest state found from seven collinear starts. The list's distances and energies, per Y or Ni atom, are from rougher runs with fewer k-points, on the structure relaxed from parallel spins. With the two compared states relaxed and with the full k-points, the best other state lies 54 meV per Y or Ni atom higher."]}}